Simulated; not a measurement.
{"formula": "La3ScSb5", "space_group": "P6_3/mcm", "property": "optical response and colour of a metal", "method": {"name": "r²SCAN+rVV10", "program": "dft", "known_error": "In our tests on 21 metals, its reflectance near 633 nm missed the measured one by 4 percentage points in the median, but by 19 to 28 in copper, TiN and AuAl₂, and in an earlier test by 38 in VN."}, "notes": ["The spectrum is that of independent particles, without local fields or spin–orbit coupling. The free electrons' damping isn't calculated, but taken as 0.1 eV. The transitions between bands are smeared by 0.1 eV, and their lifetimes, which would smooth peaks and dips, are left out.", "A reflectance is a flat surface's at normal incidence, and the colour is that of its mirror reflection in daylight. They and ε are means over polarisations. The film is free-standing and has that mean ε, and the sunlight is AM1.5G. The sphere is far smaller than the wavelength, and a value for a range is a mean over photon energy.", "r²SCAN+rVV10 misplaces the f levels of La, so the transitions from or to them are unreliable.", "The lowest plasmon is taken as the first energy at which ε₁ rises through zero with an ε₂ under 2, or under 5 if that zero is sharp. The strongest peak of energy loss can lie far higher. Over 8 eV ε₁ often grazes zero, so the plasmon can be many eV wide, and another zero could have counted. Its energy hasn't been tested against measurement."], "structure": {"cell": {"a": 9.616, "c": 6.398}, "sites": [["La", "6g", 0.3818, 0, 0.25], ["Sc", "2b", 0, 0, 0], ["Sb", "4d", "1/3", "2/3", 0], ["Sb", "6g", 0.7432, 0, 0.25]], "relaxed_in": "r²SCAN+rVV10", "starting_structure": "a guess, made by putting other elements into another crystal's structure, and relaxing or resizing it with learned potentials"}, "values": {"unscreened_plasma_energy_of_free_electrons_eV": 3.75, "least_unscreened_plasma_energy_over_polarisations_eV": 2.33, "polarisation_of_plasmon_and_onset": "along c", "lowest_plasmon_eV": 14.35, "interband_onset_eV": null, "reflectance_percent": {"450 nm": 49, "550 nm": 48, "633 nm": 48, "650 nm": 49}, "permittivity_at_633_nm": {"ε1": 6.6, "ε2": 18}, "interband_ε2": {"0.5 eV": 25, "0.75 eV": 13, "1 eV": 7.2, "1.25 eV": 8.6, "1.5 eV": 14, "2 eV": 17, "3 eV": 15, "5 eV": 10}, "colour_CIELAB": {"L*": 74, "a*": 1, "b*": -1, "C*": 1}, "sunlight_absorbed_by_an_opaque_piece_percent": 51, "daylight_through_a_10_nm_film_percent": 25, "width_of_hyperbolic_range_eV": 0.0, "absorption_of_a_small_sphere_in_water_um2_per_um3": {"400 to 700 nm": 13, "700 to 1350 nm": 5.0}, "mean_interband_ε2_from_800_to_2500_nm": 12}, "ground_state": {"method": "r²SCAN+rVV10", "program": "dft", "energy_above_hull_meV_per_atom": 0, "magnetic_order": "none"}, "notes_on_the_results": {"notes": ["The free electrons' plasma energy is 3.75 eV (2.3 across c and 5.6 along c). The plasmon is given for light polarised along c, where the crystal conducts best. That polarisation's ε₁ first rises through zero at 1.35 eV, but with an ε₂ of 12 that is too damped to count as a plasmon. The lowest zero that is sharp, or has little loss, is the plasmon at 14.35 eV.", "Up to 8 eV, the mean ε₂ of the transitions between bands has a local peak of 21 at 1.8 eV. For light polarised along c, the ε₂ of the transitions between bands is already over 1 at 0.3 eV, the lowest energy that is looked at, so no onset is given. A clear window, in which it stays under 1 just above the plasmon, is looked for only where the plasmon lies under 5 eV.", "At 633 nm, depending on the polarisation, it reflects 46% across c and 51% along c, a contrast of 5 points.", "Between 0.5 and 5 eV, a small sphere of it in water absorbs with its most prominent peak at 0.85 eV, where its cross-section for each volume is 7.4 μm² per μm³ and ε is −0.85 + 8.3i for the polarisation that absorbs most. By 5 eV that cross-section has risen further, to 52. The sphere's plasmon needs ε₁ near −3.5 and a small ε₂.", "From 3.21 eV to 3.95 eV, ε₁ is negative for one polarisation and positive for another, and that is the widest of several such stretches. But to count as hyperbolic it has to be larger in size than ε₂ in both, and no such range is 0.05 eV wide. Within that stretch it comes nearest at 3.52 eV, where ε is 2.1 + 13i across c and −2.5 + 12i along c."]}, "run_times": {"this_property": ["r²SCAN+rVV10 single point with independent-particle optics (18 atoms, 175 k-points, 342 bands, k·p interpolation between the k-points): 49 s on 16 vCPUs (AMD EPYC)."]}}